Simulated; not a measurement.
{"step": "N2H4* → 2 NH2*", "face": "Mo(111)", "about": "Part of a network of reactions for the thermal atomic layer deposition of Mo on itself. The slab was cut from the crystal at rev-vdW-DF2's lattice (a = 3.149 Å), and is 9.7 Å thick, with its lowest 50% of atoms held. In rev-vdW-DF2 its surface energy is 8% above that of the lowest face that was tried, (110). In rev-vdW-DF2's tests of this slab with Cl, CO and an adatom, a finer k-mesh than the energies' moved an energy of adsorption by up to 0.03 eV (1.5%), a wider cell (where the site was the same) by 0.010 eV (0.6%), and more held layers by 0.06 eV (3.7%), where the percentages are of those energies' mean size.", "method": "Plane-wave PAW DFT in our DFT code. rev-vdW-DF2 made the structures and vibrations, from starts that learned potentials proposed, and r²SCAN+rVV10, optB88-vdW and RPBE are single points on those structures. optB88-vdW is close kin to rev-vdW-DF2, so their agreement shows little, and RPBE has no dispersion, so it binds large fragments too weakly. A star marks what is adsorbed. Each fragment is alone in its cell on a clean face, where a film that grows is crowded and rough. Energies are electronic, with no zero-point energy unless they say so. The slab is Mo84, with its lowest 42 atoms held, in a cell of 1.20 nm² by 25 Å, with a dipole correction. Its k-mesh is 2×2 shifted for structures and 3×3 shifted for energies, which are extrapolated from a Gaussian smearing of 0.2 eV. Each energy had a search for lower electronic states. rev-vdW-DF2's also tested for a magnet, and the other methods have spin only where it found one. Wavenumbers are with the slab held still, so by the reduced mass the stretch of a bond to one of its atoms is too low, by up to about half where that atom is much the lighter. Reactants and products are each at their lowest found, and apart, from runs that aren't among those timed here. Free molecules and solids were relaxed in rev-vdW-DF2 too, in cells and meshes of their own, and each method has one cutoff for them and the slab. Atoms count as bonded within 1.22 times the sum of their covalent radii plus 0.1 Å, and hollows of different stacking aren't told apart.", "search": "The learned potential PET-MAD began 18 scans and 40 guesses with the bonds half made, and refined the lowest, which it also tried at 24 other places. Another learned potential climbed from 32 copies of the lowest tops. DFT tried 2 of the lowest paths, and a lower one may exist. Moves between sites and conformers are taken to be faster than the step. One calculator jumped between all these structures, which is the likely cause of any warning on its trajectory's energy.", "known_errors": ["Against 15 barriers of small molecules on Ru, Rh, Ir and NiAl, derived from measurements (three are those of functionals that match molecular beams, one of them RPBE), the mean absolute error was 0.41 eV (46% of the mean size) in rev-vdW-DF2, 0.50 (55%) in r²SCAN+rVV10, 0.35 (39%) in optB88-vdW and 0.16 (18%) in RPBE. On average rev-vdW-DF2 put the 7 from the gas 0.56 eV (77%) too low, the 5 splittings on the surface 0.29 eV (31%) too low and the 3 recombinations 0.28 eV (22%) too high. In rev-vdW-DF2, 29 differences between them of over 0.2 eV (0.87 on average) were 58% off, and 86% had the right sign. So rev-vdW-DF2 missed our pass mark (0.2 eV and 25%, with differences under 50% off and 85% right in sign). RPBE met it. Trends between faces are barely tested. No measured case had a halogen, a precursor or a large ligand, or was on Mo or a silicide.", "A random 162 steps were searched again on PET-MAD alone, about three times as hard and from another seed. In rev-vdW-DF2 its top was over 0.1 eV lower (about 14% of a typical barrier) in 24, and that much higher in 11. Only 10 of the lower ones were converged saddles that lead to the products, and those were at most 0.5 eV lower.", "As a test of the program alone, VASP made r²SCAN+rVV10 single points on the same structures for 1099 steps of smaller fragments without spin. Its barriers differed from our DFT code's by a mean 0.004 eV (0.6% of their mean size), and by at most 0.03."], "outcome": "The top is a saddle that was converged on DFT's forces, with a negative curvature along its mode. DFT relaxations from its two sides gave the structures before and after it. Those could stop at 0.05 eV/Å, so either may be a shelf and no true minimum.", "top_above_the_reactants_eV": {"rev-vdW-DF2": 0.26, "r²SCAN+rVV10": 0.33, "optB88-vdW": 0.22, "RPBE": 0.28, "range": "0.11 eV, 40% of their mean size (0.11 eV without RPBE)"}, "top_above_the_free_molecule_eV": {"rev-vdW-DF2": -1.22, "r²SCAN+rVV10": -1.28, "optB88-vdW": -1.24, "RPBE": -0.42, "range": "0.86 eV, 83% of their mean size (0.06 eV without RPBE)", "signs": "agree"}, "reaction_energy_eV": {"rev-vdW-DF2": -2.86, "r²SCAN+rVV10": -3.1, "optB88-vdW": -2.92, "RPBE": -2.84, "range": "0.26 eV, 9% of their mean size (0.24 eV without RPBE)", "signs": "agree"}, "rates": {"about": "By transition-state theory, at kT/h over the highest in free energy of the top and the two sides, with no tunnelling, diffusion or count of equivalent paths. Where two fragments meet, a constant is per site, and is to be multiplied by both coverages. The adsorbate's atoms vibrate harmonically on a rigid slab, with imaginary modes and those under 50 cm⁻¹ raised to that, which understates the entropy of what is loosely bound.", "°C": [200, 300, 400], "forward": {"rev-vdW-DF2_zero_point_change_to_the_top_eV": -0.09, "rev-vdW-DF2_prefactor_over_the_top_at_300_°C_per_s": "1.2e+13", "log10_rate_constant_per_s": {"rev-vdW-DF2": [11.2, 11.6, 11.9], "r²SCAN+rVV10": [10.4, 11.0, 11.3], "optB88-vdW": [11.6, 11.9, 12.2], "RPBE": [11.0, 11.5, 11.8], "range": [1.2, 0.9, 0.9], "range_without_RPBE": [1.2, 0.9, 0.9]}}, "backward": {"rev-vdW-DF2_zero_point_change_to_the_top_eV": 0.0, "rev-vdW-DF2_prefactor_over_the_top_at_300_°C_per_s": "5.3e+12", "log10_rate_constant_per_s": {"rev-vdW-DF2": [-20.5, -14.7, -10.6], "r²SCAN+rVV10": [-23.8, -17.5, -13.0], "optB88-vdW": [-20.8, -14.9, -10.8], "RPBE": [-20.5, -14.7, -10.6], "range": [3.3, 2.8, 2.4], "range_without_RPBE": [3.3, 2.8, 2.4]}}, "from_the_gas": {"about": "Of an ideal gas that is trapped at every collision, and then either leaves or takes this step, on 15 sites a nm².", "collisions_per_site_and_s_at_10_Pa": [14000.0, 13000.0, 12000.0], "log10_chance_per_collision": {"rev-vdW-DF2": [0.0, 0.0, 0.0], "r²SCAN+rVV10": [0.0, 0.0, 0.0], "optB88-vdW": [0.0, 0.0, 0.0], "RPBE": [0.0, -0.2, -0.4], "range": [0.0, 0.2, 0.4], "range_without_RPBE": [0.0, 0.0, 0.0]}}}, "in_rev-vdW-DF2": {"apart": {"N2H4*": "N to 1 Mo (×2)", "NH2*": "N to 2 Mo"}, "along_the_path": {"before": {"eV_against_the_top_on_the_structures_mesh": -0.25, "parting_N1–N4_Å": 1.47, "bonded": "N to 1 Mo (×2)"}, "top": {"eV_against_the_top_on_the_structures_mesh": 0.0, "parting_N1–N4_Å": 1.74, "bonded": "N to 1 Mo (×2)"}, "after": {"eV_against_the_top_on_the_structures_mesh": -2.76, "parting_N1–N4_Å": 3.35, "bonded": "N to 2 Mo; N to 1 Mo"}}, "at_the_top": {"bonds_to_the_slab_Å": {"N1–Mo(s)": [2.24], "N4–Mo(s)": [2.23]}, "own_bonds_Å": {"N1–H2": 1.03, "N1–H3": 1.03, "N1–N4": 1.74, "N4–H5": 1.03, "N4–H6": 1.03}, "bader_charge_e": -0.25, "bader_charges_e": {"N1": -0.84, "H2": 0.36, "H3": 0.35, "N4": -0.84, "H5": 0.35, "H6": 0.36}, "work_function_eV": {"clean": 4.27, "with_it": 3.54}, "d_band_centre_of_the_bonded_atoms_when_clean_eV": -0.09, "largest_move_of_a_slab_atom_Å": 0.11, "wavenumbers_cm-1": "596i 84 133 199 287 340 431 494 908 954 1019 1068 1433 1453 3190 3233 3329 3340", "structure_Å": "N1 0.00 0.00 1.81; H2 -0.55 -0.88 1.76; H3 -0.12 0.40 2.76; N4 1.59 -0.71 1.87; H5 1.54 -1.31 2.71; H6 2.16 0.12 2.12; Mo(s) -0.87 1.11 0.07; Mo(s) 2.41 -1.72 0.07"}}, "notes": ["No barrier was sought between the gas and its adsorbed state."], "run_times": ["a search for a fragment's poses with the learned potential PET-MAD (90 atoms): 214 s on 16 vCPUs (Intel Xeon).", "a search for a step's saddles with the learned potential PET-MAD (90 atoms): 1,076 s on 16 vCPUs (Intel Xeon).", "rev-vdW-DF2 search for a saddle and its ends in our DFT code, with the learned potential PET-MAD choosing the steps (90 atoms): 6,860 s on 16 vCPUs (Intel Xeon).", "rev-vdW-DF2 relaxation of a slab in our DFT code (84 atoms): 71 s on 16 vCPUs (Intel Xeon).", "rev-vdW-DF2 single point on a slab in our DFT code, with a search for lower electronic states, 3 runs (84 to 90 atoms): 55 to 929 s each on 16 vCPUs (AMD EPYC, Intel Xeon).", "r²SCAN+rVV10 single point on a slab in our DFT code, with a search for lower electronic states, 2 runs (84 to 90 atoms): 183 to 257 s each on 16 vCPUs (AMD EPYC).", "optB88-vdW single point on a slab in our DFT code, with a search for lower electronic states, 2 runs (84 to 90 atoms): 81 to 223 s each on 16 vCPUs (Intel Xeon).", "RPBE single point on a slab in our DFT code, with a search for lower electronic states, 2 runs (84 to 90 atoms): 168 to 988 s each on 16 vCPUs (Intel Xeon).", "searches for saddles and their ends with a learned potential, and not DFT (90 atoms): 13 s on one shared H100.", "rev-vdW-DF2 force constants of an adsorbate by finite differences in our DFT code (90 atoms): 720 s on 16 vCPUs (AMD EPYC)."]}